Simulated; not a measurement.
{"material": "amorphous Si₆₁Ca₂₀La₁₉ oxide", "nominal_atomic_percent": {"Ca": 7.39, "La": 7.02, "O": 63.03, "Si": 22.55}, "how_its_cells_were_made": "The learned potential PET-MAD-S 1.6 cooled 6 melts of about 101 atoms (starting temperature 3600 to 4300 K) at 79 to 94 K/ps, with its pressure corrected to DFT's, to 45% of their starting temperature, and then to 300 K in a few ps. VASP, in r²SCAN+rVV10 without spin, then relaxed each glass's atoms and volume at 0 K. Springs kept the hot anions from pairing. So fast a quench leaves more disorder than a real glass has, and the composition may really crystallise or unmix.", "cell": "Number 6 of 6. One cell's values scatter about the glass's.", "atoms_in_the_cell": {"Ca": 8, "La": 6, "O": 63, "Si": 23}, "structure": {"method": "A learned potential's quench, last relaxed in r²SCAN+rVV10 by our DFT code.", "cubic_cell_side_angstrom": 11.104, "positions_angstrom": {"Ca": [[10.7, 5.07, 8.33], [7.52, 0.21, 2.12], [7.81, 6.78, 8.77], [9.8, 3.2, 3.63], [10.04, 1.72, 10.26], [4.79, 8.32, 6.87], [10.31, 7.75, 5.13], [7.12, 4.1, 1.02]], "La": [[5.09, 4.52, 6.65], [6.08, 6.68, 3.6], [4.38, 0.84, 7.19], [1.59, 7.28, 2.31], [0.6, 1.47, 6.65], [8.31, 2.45, 7.3]], "O": [[5.36, 1.58, 2.82], [2.89, 4.55, 4.92], [6.18, 1.86, 8.29], [6.83, 5.73, 5.5], [4.98, 5.19, 10.59], [4.12, 3.61, 8.56], [10.15, 0.32, 8.17], [2.35, 8.46, 0.52], [0.85, 2.59, 1.11], [9.64, 10.92, 3.4], [3.01, 6.27, 9.33], [7.9, 2.51, 10.17], [3.36, 10.26, 10.04], [6.62, 8.41, 5.38], [3.57, 10.78, 3.27], [2.94, 2.35, 3.43], [10.22, 8.6, 10.68], [3.92, 8.04, 3.05], [8.99, 4.12, 5.49], [0.37, 4.74, 10.82], [1.18, 0.63, 10.64], [6.48, 0.27, 10.32], [2.68, 8.28, 7.55], [9.39, 4.0, 1.21], [0.6, 7.13, 8.91], [2.82, 3.64, 10.88], [10.39, 2.93, 8.2], [7.44, 11.01, 4.72], [0.72, 11.07, 4.83], [7.53, 4.64, 7.62], [9.2, 5.64, 10.09], [9.21, 6.43, 6.81], [7.79, 10.58, 7.99], [9.44, 9.95, 5.98], [2.27, 0.64, 8.22], [5.45, 9.79, 8.45], [0.71, 3.03, 4.75], [2.88, 2.25, 6.04], [9.44, 1.46, 5.47], [4.0, 6.53, 5.68], [7.42, 6.3, 1.58], [1.82, 5.01, 1.9], [5.98, 9.68, 3.21], [0.93, 9.69, 9.12], [5.33, 2.66, 10.75], [4.71, 7.89, 10.52], [0.21, 8.92, 3.29], [0.81, 0.17, 2.11], [3.14, 1.16, 1.22], [5.51, 6.57, 8.37], [10.13, 6.51, 1.37], [8.5, 8.7, 1.49], [4.64, 9.77, 1.1], [7.65, 9.04, 10.07], [1.34, 6.76, 4.69], [5.91, 4.25, 3.06], [7.71, 2.35, 3.01], [1.8, 5.78, 7.07], [9.03, 10.97, 0.29], [9.78, 8.73, 8.17], [6.01, 2.68, 5.28], [8.76, 7.14, 3.64], [5.0, 10.42, 5.64]], "Si": [[3.79, 1.2, 2.72], [6.75, 10.17, 9.23], [1.97, 10.84, 9.49], [10.98, 8.54, 9.28], [2.47, 6.02, 5.53], [9.98, 5.2, 0.33], [6.26, 2.78, 3.66], [2.1, 6.98, 8.19], [6.48, 1.85, 9.88], [9.05, 0.04, 4.9], [4.42, 9.51, 2.68], [1.53, 4.05, 0.68], [6.28, 9.86, 4.85], [8.2, 5.3, 6.23], [4.24, 3.76, 10.14], [2.3, 3.05, 4.74], [4.58, 6.52, 9.68], [0.21, 10.51, 3.43], [8.73, 7.14, 2.04], [1.54, 1.12, 1.05], [8.88, 9.4, 0.08], [3.71, 9.05, 11.07], [9.32, 10.2, 7.62]]}}, "density": {"method": "The volume that VASP's r²SCAN+rVV10 gave after the learned potential's quench.", "known_error": "It was 4% from the measured density (root mean square) in 45 oxide glasses and dense films.", "g_per_cm3": 3.41}, "thermal_conductivity": {"method": "Calculated by the harmonic theory of Allen and Feldman, in r²SCAN+rVV10 without spin, by our plane-wave PAW DFT code. That relaxed the cell's atoms again at its volume, to 0.003 eV/Å, and found its force constants by perturbation theory, at 500 eV and Γ. They were interpolated to 4×4×4 wavevectors, with the long-ranged forces of the Born charges. A mode's diffusivity sums its couplings to the others by the heat flux, and we gave that sum's delta function a Gaussian's standard deviation of 1.3 meV, which is four spacings of the lower half of the modes. The modes have Bose–Einstein statistics, and the structure is frozen at every temperature. Anharmonicity, the long free paths of sound waves, any electrons' heat and a film's interfaces are left out.", "known_error": "It usually reads low, and it failed its check on films. For about 55 bulk oxide glasses at room temperature, it gave a median 0.8 of the measured value, and 0.65 to 1.1 for eight in ten. About a quarter of those were measured as diffusivities, which we multiplied by our own heat capacities. For 19 oxide and nitride films the median was 0.8 too, but that range was 0.5 to 1.6, and it predicted the changes between one laboratory's films no better than assuming none. In–Zn and In–Ga–Zn oxides read 0.45 to 0.75, and no oxide of Hf or Zr could be checked. Other temperatures are nearly unchecked, and the cold values can be much lower still, as Si₃N₄'s was at 100 K.", "at_300_k_w_per_m_k": 0.746, "along_x_y_and_z_at_300_k_w_per_m_k": [0.782, 0.791, 0.666], "by_temperature_w_per_m_k": {"100 K": 0.399, "150 K": 0.54, "200 K": 0.633, "250 K": 0.699, "300 K": 0.746, "400 K": 0.811, "500 K": 0.85, "600 K": 0.876}}, "dielectric_response": {"method": "Perturbation theory in r²SCAN+rVV10 by our DFT code, on a shifted 2×2×2 mesh, with the ions' part from the harmonic modes at Γ. One soft mode can dominate that part in a cell.", "known_error": "These weren't themselves checked against measurements. In 356 oxide cells both constants were a median 2% above those of a method in VASP, whose static constant erred by about 25% against measured oxides. That one was 1.6 to 1.8 times too high for five of nine films with much La or Zr, and only 0.4 to 0.6 of the four highest measured constants, those of Nb₂O₅, SrTa₂O₆, LaLuO₃ and a bismuth borate.", "electronic_dielectric_constant": 2.8, "static_dielectric_constant": 9.92, "mean_born_charges_e": {"Ca": 2.42, "La": 3.86, "O": -1.83, "Si": 3.18}}, "run_times": ["r²SCAN+rVV10 relaxation, perturbation theory with a field and Allen–Feldman sums in our DFT code (100 atoms): 443 s on 16 vCPUs (AMD EPYC)."]}